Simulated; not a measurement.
{"formula": "Tl2Hg3Se4", "space_group": "C2/c", "property": "the gap and the moments in a hybrid functional", "method": {"name": "a hybrid functional, starting from the crystal as relaxed in r²SCAN+rVV10", "program": "dft", "settings": {"hybrid": "PBE0"}, "run_in": "PBE0", "as_run": ["The DFT code calculated the crystal as relaxed in r²SCAN+rVV10, with no atom moved, in PBE0, which has 25% exact exchange at every range, with the rest of exchange and correlation from PBE."], "in_general": "Bands and any moments are made self-consistent in the hybrid from the ground state's magnetic order, with atoms held and without spin–orbit coupling. The less a crystal screens, the more exact exchange it needs. In our tests against 125 nonmagnetic solids' measured gaps, HSE06 was mostly nearer where PBE0 gave under 5 eV, which averaged 0.5 too wide. PBE0 was nearer above. Beyond 6.5 eV both fell short. The DFT code gives the levels and the moments, and our own scripts find the band edges among them.", "caveats": ["Spin–orbit coupling, which is left out, may narrow this gap. In our tests on 202 insulators with thallium, pooled over methods from PBE and r²SCAN to hybrids and G₀W₀, it took 0.15 eV off the gap in the median, and up to 1.0."]}, "notes": ["The DFT code calculated the crystal as relaxed in r²SCAN+rVV10, with no atom moved, in PBE0, which has 25% exact exchange at every range, with the rest of exchange and correlation from PBE."], "values": {"band_gap_by_PBE0_in_eV": 2.39}, "structure": {"cell": {"a": 12.01, "b": 6.972, "c": 13.282, "beta": 116.2}, "sites": [["Tl", "8f", 0.1661, 0.0861, 0.0472], ["Hg", "4e", 0, 0.1349, 0.25], ["Hg", "8f", 0.0572, 0.3802, 0.6528], ["Se", "8f", 0.0987, 0.3597, 0.4325], ["Se", "8f", 0.1839, 0.1026, 0.7624]], "relaxed_in": "r²SCAN+rVV10", "starting_structure": "a measured one from the Crystallography Open Database"}, "notes_on_the_results": {"notes": ["Band gap (PBE0): 2.39 eV, indirect, from a point near k = (0.87, 0.32, −0.32) to Γ. The least direct gap is 2.55 eV, at Γ. Spin–orbit coupling, which is left out, may narrow this gap. In our tests on 202 insulators with thallium, pooled over methods from PBE and r²SCAN to hybrids and G₀W₀, it took 0.15 eV off the gap in the median, and up to 1.0. r²SCAN+rVV10's own gap is 1.35 eV, and its least direct gap is 1.42 eV. Here k is in the reciprocal axes of the conventional cell."]}, "run_times": {"this_calculation": ["PBE0 single point with band energies (18 atoms, 32 k-points, bands at 5 k-points): 66 s on 32 vCPUs (AMD EPYC)."]}}